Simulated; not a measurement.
{"formula": "Ba2MgAs2", "space_group": "Cmc2_1", "property": "band gap under pressure", "method": {"name": "r²SCAN+rVV10, from cells of slightly less and more volume with the shape and atoms relaxed, at 0 K", "program": "dft", "known_error": "In our tests of r²SCAN on nine mostly stiff crystals without moments, the gap's dE/d ln V was on average 1.0 eV from the measured one and its dE/dP 7 meV per GPa, though a soft crystal's error per GPa can be many times that."}, "notes": ["The remaining notes are on the crystal's structure and ground state.", "The gap in r²SCAN+rVV10 is typically 20 to 30% too narrow, by our tests."], "caution": "Some of these results are doubtful; see the notes after them.", "structure": {"cell": {"a": 4.58, "b": 17.3, "c": 8.138}, "sites": [["Ba", "4a", 0, 0.0422, 0], ["Ba", "4a", 0, 0.2037, 0.3275], ["Mg", "4a", 0, 0.4072, 0.1411], ["As", "4a", 0, 0.168, 0.7135], ["As", "4a", 0, 0.4437, 0.8031]], "relaxed_in": "r²SCAN+rVV10", "starting_structure": "a calculated one from the Open Quantum Materials Database"}, "values": {"gap_slope_with_pressure_meV_per_GPa": -22.2, "gap_slope_with_log_volume_eV": 0.86, "least_direct_gap_slope_with_log_volume_eV": -2.5, "hydrostatic_bulk_modulus_GPa": 38.6}, "ground_state": {"method": "r²SCAN+rVV10", "program": "dft", "energy_above_hull_meV_per_atom": 0, "band_gap_eV": 1.17, "magnetic_order": "none"}, "notes_on_the_results": {"notes": ["With 2% less and more volume (steps of 0.02 in ln V), and the shape and atoms relaxed, the pressure changes by +0.80 and −0.74 GPa, which is a bulk modulus of 38.6 GPa. Each 1% of volume changes a by 0.27%, b by 0.36% and c by 0.37%.", "The r²SCAN+rVV10 gap changes by −18 meV when squeezed and by +17 meV when stretched, so dE/d ln V is 0.86 eV and dE/dP is −22.2 meV per GPa.", "The least direct gap changes by +49 meV when squeezed and by −51 meV when stretched, so its dE/d ln V is −2.50 eV and its dE/dP is 64.8 meV per GPa.", "A slope of under 1 eV in the volume is within the method's error, so even its sign is unsure."]}, "run_times": {"this_property": ["r²SCAN+rVV10 relaxation in a fixed cell, 6 runs (10 atoms, 144 k-points): from 16 s (1 step) to 31 s (4 steps) on 16 vCPUs (AMD EPYC), summing to 2.3 min.", "r²SCAN+rVV10 single point with band energies, 3 runs (10 atoms, bands at 30 k-points): from 19 s (45 k-points) to 23 s (36 k-points) on 4 vCPUs (AMD EPYC), summing to 63 s.", "Together these used 40 vCPU-minutes."]}}